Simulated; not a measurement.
{"formula": "Tl2AgBrCl3", "space_group": "Amm2", "property": "relaxed structure and formation energy", "method": {"name": "r²SCAN+rVV10", "program": "our DFT code"}, "notes": ["A learned potential took the relaxation's first steps, and DFT finished it. No distortion of lower symmetry was looked for, except any that an order of spins or orbitals brings, so the crystal may be unstable against one.", "The values with spin–orbit coupling rest on a further run, with no atom moved and the spins started along c. All the others leave it out. In our tests on six compounds, our DFT code and VASP differed by 0.01 eV per atom on average in the coupling's effect on the formation energy.", "The hull is built from a list of measured and predicted phases of these elements, in the same method. Most of those were relaxed by a learned potential and then loosely by DFT, which in a few left the potential's cell as it was.", "In our tests the cohesive energies of 22 transition metals missed by 0.4 eV per atom on average, and a compound carries its elements' errors in proportion.", "Without spin–orbit coupling, which lowers free atoms of Tl, Pb, Bi and Po, the cohesive energy is too high.", "A label such as Cl1 counts that element's sites, in the structure's order.", "The formation energy is relative to hcp Tl, fcc Ag, solid Br₂ and Cl₂ molecules.", "Our list of phases has no other structure of this formula, so none was compared.", "Its gap is called direct or indirect in the zone of the magnetic cell, which is twice as large as the crystal's primitive cell and folds its bands.", "Without a U, the gap in r²SCAN+rVV10 of a compound with moments on an open d shell can be several times too narrow.", "r²SCAN+rVV10 can choose the wrong magnetic order, or give one to a crystal that really has none."], "structure": {"cell": {"a": 4.069, "b": 10.519, "c": 10.141}, "sites": [["Tl", "4d", 0, 0.241, 0], ["Ag", "2b", 0.5, 0, 0.2525], ["Br", "2b", 0.5, 0, 0.5053], ["Cl", "2b", 0.5, 0, 0.01], ["Cl", "4e", 0.5, 0.2317, 0.2516]], "relaxed_in": "r²SCAN+rVV10", "before_relaxation": {"source": "a calculated one from the Open Quantum Materials Database", "space_group": "Amm2", "cell": {"a": 4.233, "b": 10.617, "c": 10.289}, "sites": [["Tl", "4d", 0, 0.2414, 0], ["Ag", "2b", 0.5, 0, 0.2513], ["Br", "2b", 0.5, 0, 0.5029], ["Cl", "2b", 0.5, 0, 0.0102], ["Cl", "4e", 0.5, 0.2318, 0.2506]]}}, "values": {"formation_energy_eV_per_atom": -0.86, "energy_above_hull_meV_per_atom": 83, "cohesive_energy_eV_per_atom": 2.76, "band_gap_eV": 0.32, "gap_is_direct": false, "least_direct_gap_eV": 0.45, "density_g_per_cm3": 5.38, "volume_Å3_per_atom": 31.0, "magnetic_order": "antiferromagnetic", "kind_of_order_is_decided_in_this_method": true, "net_moment_μB_per_formula_unit": 0.0, "formation_energy_with_spin_orbit_eV_per_atom": -0.808, "band_gap_with_spin_orbit_eV": 0.29, "dimensions_of_bonding": 3, "is_polar": true, "nearest_neighbours_Å": {"Ag–Cl": 2.44, "Ag–Br": 2.56, "Tl–Cl": 3.25}, "neighbours": {"Tl": "6 Cl (4 at 3.25 and 2 at 3.26 Å) and 2 Br at 3.40 Å [TlCl₆Br₂ cube]", "Ag": "3 Cl (2 at 2.44 and 1 at 2.46 Å) and 1 Br at 2.56 Å [AgCl₃Br square]", "Br": "1 Ag at 2.56 Å and 4 Tl at 3.40 Å", "Cl1": "1 Ag at 2.46 Å and 4 Tl at 3.25 Å", "Cl2": "1 Ag at 2.44 Å and 4 Tl (2 at 3.25 and 2 at 3.26 Å)"}, "lowest_mixture_of_other_formulas": [{"formula": "Tl2Cl3", "space_group": "Pnma", "share_of_atoms": 0.714, "formation_energy_eV_per_atom": -1.147, "structure_is_from": "the Materials Project"}, {"formula": "AgBr", "space_group": "Fm-3m", "share_of_atoms": 0.286, "formation_energy_eV_per_atom": -0.436, "structure_is_from": "the Materials Project"}], "energy_above_that_mixture_meV_per_atom": 83}, "notes_on_the_results": {"notes": ["Through its 2 Br and 6 Cl, Tl shares faces with 2 Tl, edges with 4 Tl and 4 Ag, and corners with 8 Tl. Through its 1 Br and 3 Cl, Ag shares edges with 8 Tl.", "Spin–orbit coupling changes the gap by at most a third, and on average narrows the direct gaps by under a third of the least one, so the bands are taken not to be inverted by it."], "on_the_method": {"known_error": "On compounds with a large volume per atom in our tests, it missed measured formation enthalpies by 0.06 eV per atom and volumes by 1.7% on average. Its competing phases and elements may have used any of our builds. Put on one zero, their energies agreed within 0.13 meV per atom in nine of ten, but about one magnetic run in fifty ended in another state."}}, "run_times": {"relaxation_and_ground_state": ["The learned potential PET-MAD, first guess at the structure, which DFT may not use (7 atoms): 13 s on 4 vCPUs (Intel Xeon).", "Our DFT code, r²SCAN+rVV10 single point, 7 runs: from 9 s (7 atoms, 80 k-points, light settings) to 44 s (14 atoms, 40 k-points, spin-polarised, light settings) on 4 vCPUs (Intel Xeon), summing to 2.6 min.", "Our DFT code, r²SCAN+rVV10 single point, 3 runs (14 atoms, spin-polarised, light settings): from 11 s (40 k-points) to 20 s (48 k-points) on 16 vCPUs (Intel Xeon), summing to 44 s.", "Our DFT code, r²SCAN+rVV10 relaxation, 3 runs (spin-polarised): from 33 s (14 atoms, 96 k-points, 4 steps) to 46 s (7 atoms, 400 k-points, 4 steps) on 16 vCPUs (Intel Xeon), summing to 1.9 min.", "Our DFT code, r²SCAN+rVV10 single point with band energies, 3 runs (14 atoms, spin-polarised): from 13 s (3×3×3 k-mesh, bands at 9 k-points) to 46 s (96 k-points, bands at 52 k-points) on 16 vCPUs (Intel Xeon), summing to 82 s.", "Our DFT code, r²SCAN+rVV10+SOC single point with band energies, 2 runs (14 atoms, 3×3×3 k-mesh): 24 s (with a search for the band edges over many further k-points) and 28 s (bands at 9 k-points) on 16 vCPUs (Intel Xeon).", "Together these used 90 vCPU-minutes."]}}